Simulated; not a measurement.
{"formula": "ScCuZn3", "space_group": "P2_1/m", "property": "electric field gradients and quadrupole couplings", "method": {"name": "r²SCAN", "program": "dft", "known_error": "In our tests on 74 crystals, 83 quadrupole couplings of various elements lay typically 10% from the measured ones, and within 25% four times in five, though small ones can be far off."}, "notes": ["The gradients are for atoms at rest. Vzz is the tensor's principal value of largest size. A coupling is the size of eQVzz/h, for the isotope's tabulated quadrupole moment Q (Stone, IAEA, INDC(NDS)-0833, 2021). A site's number counts its element's sites in the structure's order."], "caution": "Some of these results are doubtful; see the notes after them.", "values": {"sites": {"Sc": {"Vzz_1e21_V_per_m2": 0.88, "asymmetry": 0.33, "isotope": "45Sc", "quadrupole_coupling_size_MHz": 4.67, "highest_NQR_line_MHz": 0.99}, "Cu": {"Vzz_1e21_V_per_m2": 1.19, "asymmetry": 0.2, "Vzz_axis": "at 40° to its shortest bond (to Zn)", "isotope": "63Cu", "quadrupole_coupling_size_MHz": 6.33, "highest_NQR_line_MHz": 3.18}, "Zn1": {"Vzz_1e21_V_per_m2": 2.26, "asymmetry": 0.49, "isotope": "67Zn", "quadrupole_coupling_size_MHz": 6.65, "highest_NQR_line_MHz": 1.91}, "Zn2": {"Vzz_1e21_V_per_m2": -2.17, "asymmetry": 0.46, "isotope": "67Zn", "quadrupole_coupling_size_MHz": 6.41, "highest_NQR_line_MHz": 1.85}, "Zn3": {"Vzz_1e21_V_per_m2": 3.14, "asymmetry": 0.51, "isotope": "67Zn", "quadrupole_coupling_size_MHz": 9.26, "highest_NQR_line_MHz": 2.66}}}, "structure": {"cell": {"a": 6.663, "b": 4.132, "c": 5.822, "beta": 108.15}, "sites": [["Sc", "2e", 0.2097, 0.25, 0.1708], ["Cu", "2e", 0.4431, 0.25, 0.8115], ["Zn", "2e", 0.03, 0.25, 0.6438], ["Zn", "2e", 0.6233, 0.25, 0.4932], ["Zn", "2e", 0.7739, 0.25, 0.1571]], "relaxed_in": "r²SCAN", "starting_structure": "a calculated one from the Alexandria database"}, "ground_state": {"method": "r²SCAN", "program": "dft", "energy_above_hull_meV_per_atom": 57, "magnetic_order": "none"}, "notes_on_the_results": {"notes": ["By Löwdin's projections, Cu's d orbitals hold 9.79 electrons, and dxy + dx²−y² − (dxz + dyz)/2 − dz² is −0.01, with z along the axis of Vzz. These counts move charge from anions to cations, so they compare only between sites with like neighbours, and to about 0.03 electron. A positive imbalance makes Vzz more positive, but uneven p orbitals, which aren't counted, often outweigh it.", "At Sc, Zn1, Zn2 and Zn3, a coarser mesh of k-points may change the gradient by up to a quarter, or by 0.04 × 10²¹ V/m² where it is small.", "The remaining notes are on the crystal's structure and ground state.", "The crystal's relaxation moved far from the starting structure."]}, "run_times": {"this_property": ["r²SCAN single point with electric field gradients, 2 runs (10 atoms): 24 s (1,260 k-points) and 45 s (2,574 k-points) on 16 vCPUs (AMD EPYC).", "r²SCAN single point (10 atoms, 588 k-points): 23 s on 16 vCPUs (AMD EPYC).", "Together these used 25 vCPU-minutes."]}}